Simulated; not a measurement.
{"title": "Selective deposition: a molecule's loss from a full layer of benzaldehyde on bare Mo(110), by H₂ [hydrogen]", "notation": "A star marks what is bound to the surface. Where an atom or a bond is called the face's, it may be the layer's.", "scope": "Only a few sorts of loss were searched, and “the by-product” is whatever leaves the layer. The co-reactant has to react within the layer. Any that splits elsewhere on the metal and diffuses in is left out. No other isomer of what leaves was searched.", "series": [{"series": "Selective deposition: a molecule's loss from a layer of benzaldehyde on each surface, by H₂ [hydrogen]", "what_changes": "the surface"}, {"series": "Selective deposition: a molecule's loss from a layer of each inhibitor on bare Mo(110), by H₂ [hydrogen]", "what_changes": "the inhibitor"}, {"series": "Selective deposition: a molecule's loss from a layer of benzaldehyde on bare Mo(110), by each co-reactant", "what_changes": "the co-reactant"}], "method": {"slab": "The slab was cut from the bulk crystal, with 4 atomic layers. The lowest 2 are held at the bulk's places. Its pattern was then repeated in a wider cell. It carries a layer of C₇H₅O from benzaldehyde, held by O–Mo and C–Mo bonds (benzaldehyde → C₇H₅O* + ½ H₂), with 3 in the cell, or 2.0 per nm². Learned potentials proposed that packing, and it's full by our own criterion. For each sort of loss up to three molecules were tried, from the half that the potential finds better held (or the nearest pairs, for a disulfide), and the easiest is given. A weaker one may go sooner, and the last ones later. For this record DFT relaxed all but the 44 held atoms of the slab's 127 (Mo₈₈C₂₁H₁₅O₃), in a periodic cell of 12.96 by 13.34 Å at 117° (1.54 nm²) that is 25 Å high.", "dft": "Plane-wave PAW DFT, with a cutoff of 540 eV (around which the plane waves fade out), a 2×2 mesh of k-points shifted from Γ by 0.5 and 0.5 of a step, Gaussian smearing of 0.2 eV and a dipole correction. Each gas is one molecule in a box, at the same cutoff. Structures were converged on r²SCAN+rVV10's own forces, to 0.03 eV/Å unless a doubt says otherwise, by our optimiser, in which a learned potential only chooses the next point. Each energy is then a single point with a search for lower electronic states, magnetic ones included. The values in optB88-vdW, rev-vdW-DF2 and RPBE are such single points on r²SCAN+rVV10's structures, and not those methods' own minima or saddles. RPBE has no dispersion term, so can put a state that dispersion binds, as it does a large adsorbed molecule, far too high.", "search_for_poses": "The bound state is the lowest unreacted one that the searches for reactions met, so only places near the reacting sites were tried.", "search_for_reactions": "The sorts of reaction were chosen by rule, from the molecule's groups and the face's sites. Each was searched with the potential PET-MAD (PET-MAD-S 1.6, learned from r²SCAN without spin), with D3(BJ) added, from many docked starts at a few sites of each kind, by climbing from half-made bonds and by driving them. DFT followed the likeliest paths of the likeliest sorts, going by their tops and by how firmly their products are held. A product is its own path's, and a lower one may lie at another site. A saddle has a negative curvature in DFT, and was followed down on both sides. No barrier was searched for between the gas, the bound state and a path's own start. A lower path, or another reaction altogether, may exist.", "warnings": "The optimiser's points go through the program's interface for dynamics, which can warn of a trajectory's energy whenever the search jumps to an unrelated structure. A real change of electronic state at a given structure shows against its single point, and is then listed as a doubt.", "states": "All of these are r²SCAN+rVV10's, unless a key names another method. An atom's number is its place in the cell, and a bonded neighbour is any atom within about 1.3 times the sum of the covalent radii, which at a saddle can be a mere contact. Energies count from the surface before the step, with any arriving gas far away. An imaginary wavenumber is from DFT's curvature along a direction that the optimiser's model gave, so its size is a lower limit. Where a molecule has no bound empty level, its LUMO is a state of its box. A d band's centre is taken from 10 eV below the Fermi level to 5 eV above. The dipole is the whole cell's, and is positive where its positive end is on top. Lists of vibrations hold the other atoms still, and so can give a smaller imaginary one. Positions are those of the molecule and the atoms that hold it, with the vacuum along +z."}, "known_errors": ["This method's transition states missed our check against measurements: r²SCAN+rVV10 put 18 of 19, mostly of small molecules on silicon and metals, lower against the gas than experiments do, and was off by 0.38 eV on average (76% of their mean size, or 3.7 decades in a rate at 250 °C), and rev-vdW-DF2 by 0.30 eV (59%). A second check judged r²SCAN+rVV10's mean errors by pass marks that we fixed beforehand. Its measurements are mostly of small molecules, and its desorptions mostly of weakly bound ones, near 200 K. The 55 free-energy barriers to desorption from metals were 22% off, mostly too high, which passes, but is no better than guessing one value for all (rev-vdW-DF2 was 30% off, mostly too low, and misses). Without Au and Ag r²SCAN+rVV10's error is 32%, which would miss. The 31 on bare oxides and graphite were 18% off, which passes (rev-vdW-DF2 was 29% off, and misses). The 20 prefactors of desorption were 1.5 decades off, mostly too high, which only just passes, but is no better than guessing one value for all. The 16 free-energy barriers to a first reaction on metals were 26% off, mostly too low, which misses (rev-vdW-DF2 was 26% off, mostly too low, and misses). The 14 free-energy barriers to a layer's decomposition on metals were 51% off, mostly too high, which misses, and is no better than guessing one value for all (rev-vdW-DF2 was 50% off, and misses). The worst was four times too high, in a perfect layer that left its fragments no free site, and 3 more layers gave no value. The 10 chances that a precursor reacts at a collision were 4.2 decades off, too high in 8, which misses, and is no better than guessing one value for all (rev-vdW-DF2 was 4.0 decades off, too high in 8, and misses). About half of those references are our estimates from the dose that saturates a face, whereas the calculation is for its best site. The 12 chances that H₂ or CH₄ reacts at a collision with a metal were 1.6 decades off, too high in 12, which passes (rev-vdW-DF2 was 1.0 decades off, too high in 10, and passes). The 43 full layers' densities were 27% off, which misses. On metals the outcome was right for 42 of 43 molecules that react on heating, and 18 of 27 that leave whole, which misses. Another 5 of its slowest cases hadn't ended. No rate was checked for a precursor of Mo, Ru or Hf, on a native oxide, or for any precursor on a layer.", "Outside the rates, energies are electronic ones, extrapolated to no smearing, with no zero-point, thermal or entropy terms and no spin–orbit coupling. They hold for this slab and coverage, and the slab's size wasn't varied for this case.", "The layer is one small, perfect patch, and its neighbours' rearranging adds noise to every energy. A molecule beside a gap, a step or an earlier loss may go much sooner. One that has made further bonds to the face or to its neighbours, which this layer leaves out, may go much later.", "These are calculated steps on ideal slabs, and no forecast of whether or where a film grows, even where the methods agree. A rule that we built on such steps called 22 of 50 published cases of selective deposition rightly (44%), where always saying “no selectivity” gets 25."], "binding": {"value": {"quantity": "adsorption energy, which is negative where it binds. With its sign turned it's the barrier to desorption, if none lies in the way of adsorption", "eV": {"r²SCAN+rVV10": -0.34, "optB88-vdW": -0.16, "rev-vdW-DF2": -0.23, "RPBE": 0.11}, "agreement": "The slab's 3 methods with dispersion agree on the sign, and span 0.18 eV, or 53% of r²SCAN+rVV10's value. RPBE, without dispersion, has the opposite sign to r²SCAN+rVV10."}, "held_by": "2 bonds between its H and the face's Mo", "shortest_distances_Å": {"its H to the face's Mo": 1.86}, "its_most_stretched_bond": "H–H, by 20%", "states": {"the surface alone": {"bonded_neighbours_Å": {"Mo86": "10 Mo at 2.53 to 3.20"}, "bader_charges_e": {"Mo86": 0.02}, "work_function_eV": 3.79, "d_band_centres_from_the_fermi_level_eV": {"Mo86": -0.41}, "dipole_e_Å": 0.89}, "the free molecule": {"bonded_neighbours_Å": {"H128": "H129 0.74", "H129": "H128 0.74"}, "bader_charges_e": {"H128": 0.0, "H129": 0.0}, "homo_lumo_gap_eV": {"r²SCAN+rVV10": 10.91}}, "the bound molecule": {"bonded_neighbours_Å": {"Mo86": "H128 1.86, H129 1.86, 10 Mo at 2.52 to 3.25", "H128": "H129 0.89, Mo86 1.86", "H129": "H128 0.89, Mo86 1.86"}, "bader_charges_e": {"Mo86": 0.16, "H128": -0.1, "H129": -0.08, "sum over the atoms from the gas": -0.18}, "work_function_eV": 3.77, "dipole_e_Å": 0.9}}, "vibrations": {"method": "r²SCAN+rVV10, harmonic, with imaginary wavenumbers written as negative", "moving_atoms": "H2", "zero_point_energy_less_the_reactants_eV": 0.1, "wavenumbers_per_cm": [2385, 1635, 857, 524, 376, 227]}, "positions_Å": "Mo86 12.87 0.02 12.59; H128 13.03 0.82 14.26; H129 12.60 0.06 14.43"}, "reactions": [{"sort": "the group's replacement by the co-reactant", "equation": "C₇H₅O* + H₂ → benzaldehyde + H*", "reacting_bonds": {"where_the_path's_search_began": "at a Mo atom bonded to two C and ten Mo, for the first molecule that was tried", "bonds_to_form": ["H129–C116"], "bonds_to_break": ["H128–H129"], "pairs_that_the_search_drew_together": ["H128–Mo68"], "bonds_free_to_break_or_stay": ["O115–Mo71", "O115–Mo72", "C116–Mo68", "C116–Mo71", "C116–Mo88", "C117–Mo88", "C118–Mo71", "C118–Mo84", "C119–Mo84", "C120–Mo79", "C120–Mo84", "C121–Mo79", "C122–Mo88"]}, "outcome": "Two saddles were found on the path.", "doubts": ["Some of these results are doubtful; see the notes after them."], "values": [{"quantity": "barrier, from the bound molecule to the highest saddle"}, {"quantity": "energy of the highest saddle, from the reactants apart", "eV": {"r²SCAN+rVV10": -0.08, "optB88-vdW": -0.02, "rev-vdW-DF2": -0.02, "RPBE": 0.24}, "agreement": "The slab's 3 methods with dispersion agree on the sign, and span 0.06 eV, about a value near zero. RPBE, without dispersion, has the opposite sign to r²SCAN+rVV10."}, {"quantity": "largest rise to a saddle on the path itself, between the two states that give it in r²SCAN+rVV10", "definition": "The energy of saddle 2 less that of intermediate 2. It's the path's largest rise from a minimum to a later saddle.", "eV": {"r²SCAN+rVV10": 0.9, "optB88-vdW": 0.85, "rev-vdW-DF2": 0.83, "RPBE": 0.76}, "agreement": "The slab's 3 methods with dispersion span 0.07 eV, or 8% of r²SCAN+rVV10's value."}, {"quantity": "reaction energy with all the products on the surface, from the reactants apart", "eV": {"r²SCAN+rVV10": -1.15, "optB88-vdW": -0.88, "rev-vdW-DF2": -0.95, "RPBE": -0.64}, "agreement": "The slab's 3 methods with dispersion agree on the sign, and span 0.27 eV, or 23% of r²SCAN+rVV10's value. RPBE, without dispersion, has the same sign as r²SCAN+rVV10."}, {"quantity": "reaction energy with the by-product in the gas, from the reactants apart", "eV": {"r²SCAN+rVV10": 2.92, "optB88-vdW": 2.51, "rev-vdW-DF2": 2.67, "RPBE": 0.52}, "agreement": "The slab's 3 methods with dispersion agree on the sign, and span 0.41 eV, or 14% of r²SCAN+rVV10's value. RPBE, without dispersion, has the same sign as r²SCAN+rVV10."}, {"quantity": "desorption energy of the by-product, which includes the surface's relaxation afterwards, with no barrier searched for", "eV": {"r²SCAN+rVV10": 4.07, "optB88-vdW": 3.39, "rev-vdW-DF2": 3.62, "RPBE": 1.17}, "agreement": "The slab's 3 methods with dispersion agree on the sign, and span 0.68 eV, or 17% of r²SCAN+rVV10's value. RPBE, without dispersion, has the same sign as r²SCAN+rVV10."}], "notes": ["Where two minima follow each other on the path, the saddle between them wasn't located. They can differ in conformation or in bonding."], "states": [{"state": "the path's start", "is": "a minimum", "energy_eV": -0.11, "lengths_Å": {"H129–C116": 3.18, "H128–H129": 0.75, "H128–Mo68": 4.21, "O115–Mo71": 2.11, "O115–Mo72": 2.2, "C116–Mo68": 2.15, "C116–Mo71": 2.42, "C116–Mo88": 2.39, "C117–Mo88": 2.37, "C118–Mo71": 2.53, "C118–Mo84": 2.45, "C119–Mo84": 2.25, "C120–Mo79": 2.6, "C120–Mo84": 2.65, "C121–Mo79": 2.26, "C122–Mo88": 2.36}, "bonded_neighbours_Å": {"Mo68": "C116 2.15, C103 2.20, 10 Mo at 2.53 to 3.36", "Mo71": "O115 2.11, C116 2.42, C118 2.53, 10 Mo at 2.66 to 3.36", "Mo72": "O115 2.20, 10 Mo at 2.64 to 3.23", "Mo79": "C121 2.26, C120 2.60, 10 Mo at 2.70 to 3.22", "Mo84": "C119 2.25, C118 2.45, C120 2.65, 10 Mo at 2.66 to 3.18", "Mo88": "C122 2.36, C117 2.37, C116 2.39, 10 Mo at 2.64 to 3.17", "O115": "C116 1.42, Mo71 2.11, Mo72 2.20", "C116": "O115 1.42, C117 1.45, Mo68 2.15, Mo88 2.39, Mo71 2.42", "C117": "C122 1.44, C116 1.45, C118 1.47, Mo88 2.37", "C118": "H123 1.08, C119 1.43, C117 1.47, Mo84 2.45, Mo71 2.53", "C119": "H124 1.08, C120 1.43, C118 1.43, Mo84 2.25", "C120": "H125 1.09, C119 1.43, C121 1.43, Mo79 2.60, Mo84 2.65", "C121": "H126 1.08, C120 1.43, C122 1.46, Mo79 2.26", "C122": "H127 1.08, C117 1.44, C121 1.46, Mo88 2.36", "H128": "H129 0.75", "H129": "H128 0.75"}, "bader_charges_e": {"Mo68": 0.6, "Mo71": 0.4, "Mo72": 0.3, "Mo79": 0.24, "Mo84": 0.27, "Mo88": 0.27, "O115": -1.13, "C116": -0.03, "C117": -0.12, "C118": -0.25, "C119": -0.17, "C120": -0.17, "C121": -0.19, "C122": -0.19, "H128": -0.03, "H129": 0.02, "sum over the atoms from the gas": -0.01}, "work_function_eV": 3.79, "dipole_e_Å": 0.89}, {"state": "saddle 1", "is": "a saddle", "energy_eV": -0.08, "lengths_Å": {"H129–C116": 2.96, "H128–H129": 0.75, "H128–Mo68": 3.67, "O115–Mo71": 2.11, "O115–Mo72": 2.21, "C116–Mo68": 2.15, "C116–Mo71": 2.42, "C116–Mo88": 2.38, "C117–Mo88": 2.37, "C118–Mo71": 2.53, "C118–Mo84": 2.45, "C119–Mo84": 2.25, "C120–Mo79": 2.6, "C120–Mo84": 2.65, "C121–Mo79": 2.26, "C122–Mo88": 2.36}, "angles_deg": {"H128–H129–C116": 137, "Mo68–C116–H129": 70, "Mo71–C116–H129": 155, "Mo88–C116–H129": 88}, "imaginary_wavenumber_per_cm": 210, "bonded_neighbours_Å": {"Mo68": "C116 2.15, C103 2.21, 10 Mo at 2.55 to 3.34", "Mo71": "O115 2.11, C116 2.42, C118 2.53, 10 Mo at 2.66 to 3.34", "Mo72": "O115 2.21, 10 Mo at 2.64 to 3.23", "Mo79": "C121 2.26, C120 2.60, 10 Mo at 2.70 to 3.22", "Mo84": "C119 2.25, C118 2.45, C120 2.65, 10 Mo at 2.65 to 3.18", "Mo88": "C122 2.36, C117 2.37, C116 2.38, 10 Mo at 2.63 to 3.17", "O115": "C116 1.42, Mo71 2.11, Mo72 2.21", "C116": "O115 1.42, C117 1.45, Mo68 2.15, Mo88 2.38, Mo71 2.42", "C117": "C122 1.44, C116 1.45, C118 1.47, Mo88 2.37", "C118": "H123 1.08, C119 1.43, C117 1.47, Mo84 2.45, Mo71 2.53", "C119": "H124 1.08, C120 1.43, C118 1.43, Mo84 2.25", "C120": "H125 1.09, C119 1.43, C121 1.43, Mo79 2.60, Mo84 2.65", "C121": "H126 1.08, C120 1.43, C122 1.46, Mo79 2.26", "C122": "H127 1.08, C117 1.44, C121 1.46, Mo88 2.36", "H128": "H129 0.75", "H129": "H128 0.75"}, "bader_charges_e": {"Mo68": 0.59, "Mo71": 0.4, "Mo72": 0.3, "Mo79": 0.25, "Mo84": 0.27, "Mo88": 0.27, "O115": -1.13, "C116": -0.04, "C117": -0.12, "C118": -0.25, "C119": -0.17, "C120": -0.17, "C121": -0.19, "C122": -0.19, "H128": -0.04, "H129": 0.02}, "work_function_eV": 3.77, "dipole_e_Å": 0.9}, {"state": "intermediate 1", "is": "a minimum", "energy_eV": -0.34, "lengths_Å": {"H129–C116": 3.12, "H128–H129": 0.89, "H128–Mo68": 3.24, "O115–Mo71": 2.11, "O115–Mo72": 2.22, "C116–Mo68": 2.14, "C116–Mo71": 2.4, "C116–Mo88": 2.42, "C117–Mo88": 2.38, "C118–Mo71": 2.54, "C118–Mo84": 2.46, "C119–Mo84": 2.25, "C120–Mo79": 2.61, "C120–Mo84": 2.65, "C121–Mo79": 2.26, "C122–Mo88": 2.36}, "bonded_neighbours_Å": {"Mo68": "C116 2.14, C103 2.21, 10 Mo at 2.52 to 3.32", "Mo71": "O115 2.11, C116 2.40, C118 2.54, 10 Mo at 2.66 to 3.32", "Mo72": "O115 2.22, 10 Mo at 2.64 to 3.23", "Mo79": "C121 2.26, C120 2.61, 10 Mo at 2.69 to 3.22", "Mo84": "C119 2.25, C118 2.46, C120 2.65, 10 Mo at 2.65 to 3.17", "Mo88": "C122 2.36, C117 2.38, C116 2.42, 10 Mo at 2.61 to 3.15", "O115": "C116 1.42, Mo71 2.11, Mo72 2.22", "C116": "O115 1.42, C117 1.45, Mo68 2.14, Mo71 2.40, Mo88 2.42", "C117": "C122 1.44, C116 1.45, C118 1.47, Mo88 2.38", "C118": "H123 1.08, C119 1.43, C117 1.47, Mo84 2.46, Mo71 2.54", "C119": "H124 1.08, C118 1.43, C120 1.43, Mo84 2.25", "C120": "H125 1.09, C119 1.43, C121 1.43, Mo79 2.61, Mo84 2.65", "C121": "H126 1.08, C120 1.43, C122 1.46, Mo79 2.26", "C122": "H127 1.08, C117 1.44, C121 1.46, Mo88 2.36", "H128": "H129 0.89, Mo86 1.86", "H129": "H128 0.89, Mo86 1.86"}, "bader_charges_e": {"Mo68": 0.64, "Mo71": 0.4, "Mo72": 0.29, "Mo79": 0.25, "Mo84": 0.27, "Mo88": 0.28, "O115": -1.13, "C116": -0.03, "C117": -0.12, "C118": -0.24, "C119": -0.17, "C120": -0.17, "C121": -0.19, "C122": -0.19, "H128": -0.1, "H129": -0.08}, "work_function_eV": 3.77, "dipole_e_Å": 0.9, "other_bonds_since_the_reactants": "Mo86–H128 and Mo86–H129 formed"}, {"state": "intermediate 2", "is": "a minimum", "energy_eV": -1.14, "lengths_Å": {"H129–C116": 2.65, "H128–H129": 2.15, "H128–Mo68": 3.6, "O115–Mo71": 2.21, "O115–Mo72": 2.16, "C116–Mo68": 2.13, "C116–Mo71": 2.22, "C116–Mo88": 2.88, "C117–Mo88": 2.5, "C118–Mo71": 2.51, "C118–Mo84": 2.58, "C119–Mo84": 2.26, "C120–Mo79": 2.53, "C120–Mo84": 2.62, "C121–Mo79": 2.46, "C122–Mo88": 2.24}, "bonded_neighbours_Å": {"Mo68": "H129 1.83, C116 2.13, C103 2.20, 10 Mo at 2.60 to 3.34", "Mo71": "O115 2.21, C116 2.22, C117 2.45, C118 2.51, 10 Mo at 2.60 to 3.29", "Mo72": "O115 2.16, 10 Mo at 2.66 to 3.24", "Mo79": "C121 2.46, C120 2.53, 10 Mo at 2.64 to 3.22", "Mo84": "C119 2.26, C118 2.58, C120 2.62, 10 Mo at 2.63 to 3.18", "Mo88": "C122 2.24, C117 2.50, 10 Mo at 2.65 to 3.16", "O115": "C116 1.37, Mo72 2.16, Mo71 2.21", "C116": "O115 1.37, C117 1.46, Mo68 2.13, Mo71 2.22", "C117": "C122 1.44, C118 1.46, C116 1.46, Mo71 2.45, Mo88 2.50", "C118": "H123 1.08, C119 1.43, C117 1.46, Mo71 2.51, Mo84 2.58", "C119": "H124 1.08, C118 1.43, C120 1.44, Mo84 2.26", "C120": "H125 1.08, C121 1.43, C119 1.44, Mo79 2.53, Mo84 2.62", "C121": "H126 1.08, C122 1.43, C120 1.43, Mo79 2.46", "C122": "H127 1.08, C121 1.43, C117 1.44, Mo88 2.24", "H128": "Mo86 1.85, Mo85 1.87", "H129": "Mo68 1.83, Mo86 1.85"}, "bader_charges_e": {"Mo68": 0.78, "Mo71": 0.38, "Mo72": 0.32, "Mo79": 0.14, "Mo84": 0.27, "Mo88": 0.3, "O115": -1.17, "C116": 0.14, "C117": -0.17, "C118": -0.21, "C119": -0.17, "C120": -0.2, "C121": -0.17, "C122": -0.17, "H128": -0.44, "H129": -0.37}, "work_function_eV": 3.81, "dipole_e_Å": 0.87, "other_bonds_since_the_reactants": "Mo68–H129, Mo85–H128, Mo86–H128 and Mo86–H129 formed"}, {"state": "saddle 2", "is": "a saddle", "energy_eV": -0.23, "lengths_Å": {"H129–C116": 1.61, "H128–H129": 2.5, "H128–Mo68": 3.46, "O115–Mo71": 2.21, "O115–Mo72": 2.25, "C116–Mo68": 2.11, "C116–Mo71": 2.52, "C116–Mo88": 2.26, "C117–Mo88": 2.33, "C118–Mo71": 2.54, "C118–Mo84": 2.44, "C119–Mo84": 2.24, "C120–Mo79": 2.62, "C120–Mo84": 2.61, "C121–Mo79": 2.23, "C122–Mo88": 2.44}, "angles_deg": {"H128–H129–C116": 114, "Mo68–C116–H129": 55, "Mo71–C116–H129": 151, "Mo88–C116–H129": 97}, "imaginary_wavenumber_per_cm": 1009, "bonded_neighbours_Å": {"Mo68": "H129 1.78, C116 2.11, C103 2.17, 9 Mo at 2.48 to 3.44, O115 2.48", "Mo71": "O115 2.21, C116 2.52, C118 2.54, 9 Mo at 2.62 to 3.14", "Mo72": "O115 2.25, 10 Mo at 2.62 to 3.22", "Mo79": "C121 2.23, C120 2.62, 10 Mo at 2.68 to 3.24", "Mo84": "C119 2.24, C118 2.44, C120 2.61, 10 Mo at 2.65 to 3.17", "Mo88": "C116 2.26, C117 2.33, C122 2.44, 10 Mo at 2.57 to 3.15", "O115": "C116 1.40, Mo71 2.21, Mo72 2.25, Mo68 2.48", "C116": "O115 1.40, C117 1.44, Mo68 2.11, Mo88 2.26, Mo71 2.52", "C117": "C122 1.43, C116 1.44, C118 1.48, Mo88 2.33", "C118": "H123 1.09, C119 1.43, C117 1.48, Mo84 2.44, Mo71 2.54", "C119": "H124 1.08, C120 1.43, C118 1.43, Mo84 2.24", "C120": "H125 1.09, C119 1.43, C121 1.44, Mo84 2.61, Mo79 2.62", "C121": "H126 1.08, C120 1.44, C122 1.46, Mo79 2.23", "C122": "H127 1.08, C117 1.43, C121 1.46, Mo88 2.44", "H128": "Mo86 1.85, Mo85 1.89", "H129": "Mo68 1.78"}, "bader_charges_e": {"Mo68": 0.67, "Mo71": 0.33, "Mo84": 0.29, "Mo88": 0.3, "O115": -1.15, "C116": 0.07, "C117": -0.1, "C118": -0.25, "C119": -0.16, "C120": -0.18, "C121": -0.19, "C122": -0.18, "H128": -0.47, "H129": -0.11}, "work_function_eV": 3.78, "dipole_e_Å": 0.89, "other_bonds_since_the_reactants": "Mo85–H128 and Mo86–H128 formed"}, {"state": "the path's end", "is": "a minimum", "energy_eV": -1.15, "lengths_Å": {"H129–C116": 1.09, "H128–H129": 3.06, "H128–Mo68": 3.53, "O115–Mo71": 2.23, "O115–Mo72": 2.37, "C116–Mo68": 2.35, "C116–Mo71": 2.83, "C116–Mo88": 2.42, "C117–Mo88": 2.29, "C118–Mo71": 2.54, "C118–Mo84": 2.42, "C119–Mo84": 2.22, "C120–Mo79": 2.63, "C120–Mo84": 2.53, "C121–Mo79": 2.21, "C122–Mo88": 2.45}, "bonded_neighbours_Å": {"Mo68": "C103 2.22, C116 2.35, O115 2.28, 10 Mo at 2.70 to 3.22", "Mo71": "O115 2.23, C118 2.54, 10 Mo at 2.64 to 3.20", "Mo72": "O115 2.37, 10 Mo at 2.61 to 3.19", "Mo79": "C121 2.21, C120 2.63, C122 2.65, 10 Mo at 2.69 to 3.22", "Mo84": "C119 2.22, C118 2.42, C120 2.53, 10 Mo at 2.63 to 3.17", "Mo88": "C117 2.29, C116 2.42, C122 2.45, 10 Mo at 2.68 to 3.17", "O115": "C116 1.42, Mo71 2.23, Mo68 2.28, Mo72 2.37", "C116": "H129 1.09, O115 1.42, C117 1.46, Mo68 2.35, Mo88 2.42", "C117": "C122 1.44, C118 1.45, C116 1.46, Mo88 2.29", "C118": "H123 1.09, C119 1.43, C117 1.45, Mo84 2.42, Mo71 2.54", "C119": "H124 1.08, C118 1.43, C120 1.43, Mo84 2.22", "C120": "H125 1.09, C119 1.43, C121 1.45, Mo84 2.53, Mo79 2.63", "C121": "H126 1.08, C122 1.45, C120 1.45, Mo79 2.21", "C122": "H127 1.08, C117 1.44, C121 1.45, Mo88 2.45, Mo79 2.65", "H128": "Mo86 1.88, Mo85 1.89", "H129": "C116 1.09"}, "bader_charges_e": {"Mo68": 0.57, "Mo71": 0.32, "Mo72": 0.23, "Mo79": 0.28, "Mo84": 0.3, "Mo88": 0.29, "O115": -1.16, "C116": 0.2, "C117": -0.14, "C118": -0.24, "C119": -0.17, "C120": -0.22, "C121": -0.2, "C122": -0.19, "H128": -0.47, "H129": 0.07}, "work_function_eV": 3.69, "dipole_e_Å": 0.97, "other_bonds_since_the_reactants": "Mo68–O115, Mo85–H128 and Mo86–H128 formed"}, {"state": "the surface after the step", "is": "a minimum", "lengths_Å": {"H128–Mo68": 3.11}, "bonded_neighbours_Å": {"Mo68": "C103 2.20, 10 Mo at 2.67 to 3.18", "Mo71": "10 Mo at 2.58 to 3.18", "Mo72": "10 Mo at 2.61 to 3.18", "Mo79": "10 Mo at 2.66 to 3.14", "Mo84": "10 Mo at 2.63 to 3.16", "Mo88": "H128 2.04, 10 Mo at 2.65 to 3.13", "H128": "Mo85 1.95, Mo86 2.03, Mo88 2.04"}, "bader_charges_e": {"Mo68": 0.29, "Mo71": -0.03, "Mo72": 0.08, "Mo79": -0.09, "Mo84": -0.07, "Mo88": 0.04, "H128": -0.51}, "work_function_eV": 4.08, "dipole_e_Å": 0.65, "other_bonds_since_the_reactants": "Mo85–H128, Mo86–H128 and Mo88–H128 formed"}, {"state": "the leaving gas", "is": "a molecule of C₇H₆O", "lengths_Å": {"H129–C116": 1.11}, "bonded_neighbours_Å": {"O115": "C116 1.21", "C116": "H129 1.11, O115 1.21, C117 1.47", "C117": "C122 1.39, C118 1.40, C116 1.47", "C118": "H123 1.08, C119 1.38, C117 1.40", "C119": "H124 1.08, C118 1.38, C120 1.39", "C120": "H125 1.08, C121 1.39, C119 1.39", "C121": "H126 1.08, C122 1.39, C120 1.39", "C122": "H127 1.09, C121 1.39, C117 1.39", "H129": "C116 1.11"}, "bader_charges_e": {"O115": -1.16, "C116": 1.07, "C117": -0.03, "C118": 0.0, "C119": 0.0, "C120": -0.01, "C121": 0.0, "C122": -0.02, "H129": 0.0}, "homo_lumo_gap_eV": {"r²SCAN+rVV10": 3.49}}], "vibrations_at_its_top": {"method": "r²SCAN+rVV10, harmonic, with imaginary wavenumbers written as negative", "moving_atoms": "C7H7O2", "zero_point_energy_less_the_reactants_eV": 0.06, "wavenumbers_per_cm": [4223, 3175, 3162, 3154, 3143, 3110, 1430, 1421, 1390, 1353, 1338, 1246, 1208, 1139, 1108, 1009, 982, 928, 887, 877, 849, 807, 755, 737, 729, 685, 627, 609, 560, 526, 487, 479, 472, 466, 381, 376, 354, 339, 330, 316, 303, 291, 231, 189, 130, 114, 104, -223]}, "positions_Å": {"saddle 1": "Mo68 4.36 11.26 12.87; Mo71 1.91 13.52 12.60; Mo72 1.56 10.80 12.62; Mo79 4.98 16.73 12.77; Mo84 2.25 16.18 12.73; Mo88 4.59 14.05 12.57; O115 2.18 12.19 14.22; C116 3.51 12.70 14.22; C117 3.57 14.06 14.71; C118 2.30 14.80 14.75; C119 2.30 16.22 14.97; C120 3.53 16.93 14.92; C121 4.79 16.25 14.96; C122 4.81 14.79 14.80; H123 1.42 14.27 15.08; H124 1.42 16.69 15.40; H125 3.51 17.97 15.23; H126 5.61 16.72 15.49; H127 5.69 14.26 15.15; H128 6.81 12.21 15.43; H129 6.19 11.87 15.17", "the surface after the step": "Mo68 4.19 11.29 12.73; Mo71 1.99 13.46 12.57; Mo72 1.57 10.78 12.58; Mo79 4.98 16.72 12.61; Mo84 2.32 16.17 12.58; Mo85 7.29 14.61 12.61; Mo86 6.80 11.88 12.58; Mo88 4.60 14.03 12.62; H128 6.20 13.45 13.73"}, "notes_on_the_results": {"doubts": ["H128–H129 parted between intermediate 1 and intermediate 2, where no saddle was located, so the saddles given are those of other parts of the step.", "One of the potential's lowest adsorbed complexes reacted as DFT relaxed it, by this step or another, so there may be a way with no barrier.", "At saddle 1 none of the step's own bonds is clearly forming or breaking: each is either well beyond a bond's length or little changed by the unstable mode, in which H128 moves most. So it's either a very loose saddle or that of another motion on the way, such as a group's turning. Values that rest on it are this path's, and a better path may lie lower."]}}], "rates": {"about": "Rates are by transition-state theory, from each named method's energies on r²SCAN+rVV10's structures, with a value for each temperature. The spread is the range of the methods' logarithms. rev-vdW-DF2 and optB88-vdW are close kin, so their agreement shows little. Gases are ideal, with their translation, rigid rotation, symmetry number and spin. Calculated vibrations are r²SCAN+rVV10's harmonic ones, of the whole molecule and of the surface's light atoms that it engages. A small imaginary one counts as real, and any under 50 cm⁻¹ is raised to that. Every site is taken to cover 0.2 nm², to match the calculated one, to ignore its neighbours and to trap each molecule that strikes it while it's empty. Desorption follows from that by detailed balance. “At once” marks a constant over kT/h, about 10¹³ s⁻¹, where this theory fails and no spread is given. A reaction's rate is how fast an unreacted site is converted for good, if that were its only reaction. A layer's group that leaves as a molecule counts as lost only once it's in the gas. The rate includes the wait for a molecule, so it can't exceed the collisions, and methods that all reach that limit may still differ on the barrier. Tunnelling, other conformers and a weakly bound molecule's free gliding are left out, so the spread isn't the whole error. These are single steps on an ideal face, and not rates of growth.", "celsius": [150, 250, 350, 450], "gas_pressure_Pa": 10, "log10_collisions_with_a_site_per_second": [5.3, 5.2, 5.2, 5.1], "the_whole_molecule": {"vibrations": "calculated", "entropy_of_adsorption_J_per_mol_K_at_250_C_and_1_bar": -117, "desorption": {"log10_prefactor_per_second_at_250_C": 15.1, "log10_rate_constant_per_second": {"r²SCAN+rVV10": [11.6, 12.3, 12.7, 13.0], "rev-vdW-DF2": ["at once", "at once", "at once", "at once"], "optB88-vdW": ["at once", "at once", "at once", "at once"]}}, "log10_share_of_sites_taken_if_it_did_not_react": {"r²SCAN+rVV10": [-6.4, -7.1, -7.6, -7.9], "rev-vdW-DF2": [-7.8, -8.2, -8.5, -8.7], "optB88-vdW": [-8.5, -8.8, -9.0, -9.2], "spread": [2.1, 1.7, 1.4, 1.3]}}, "reactions": [{"equation": "C₇H₅O* + H₂ → benzaldehyde + H*", "note": "Its path passes through a minimum at -1.14 eV in r²SCAN+rVV10, and its rate includes the wait there, with another state's vibrations standing in for that minimum's.", "vibrations": "calculated", "over_its_transition_state_from_the_bound_molecule": {"log10_prefactor_per_second_at_250_C": 14.2, "log10_rate_constant_per_second": {"rev-vdW-DF2": [11.9, 12.3, 12.6], "optB88-vdW": [12.6, 12.9, 13.1]}}, "log10_reverse_rate_constant_per_second": {"r²SCAN+rVV10": [2.6, 4.9, 6.5, 7.7], "rev-vdW-DF2": [4.3, 6.3, 7.6, 8.7], "optB88-vdW": [5.1, 6.9, 8.2, 9.1], "spread": [2.5, 2.0, 1.7, 1.4]}, "desorption_of_its_by_product": {"log10_prefactor_per_second_at_250_C": 19.7, "log10_rate_constant_per_second": {"r²SCAN+rVV10": [-29.0, -19.7, -13.4, -8.9], "rev-vdW-DF2": [-23.6, -15.3, -9.7, -5.7], "optB88-vdW": [-21.0, -13.2, -7.9, -4.1], "spread": [8.0, 6.5, 5.5, 4.8]}}, "log10_chance_that_a_colliding_molecule_reacts_before_it_leaves": {"r²SCAN+rVV10": [-32.5, -25.5, -20.8, -17.4], "rev-vdW-DF2": [-29.5, -23.1, -18.7, -15.6], "optB88-vdW": [-27.6, -21.5, -17.5, -14.5], "spread": [4.9, 4.0, 3.3, 2.9]}, "log10_rate_per_site_per_second": {"r²SCAN+rVV10": [-30.3, -20.8, -15.6, -12.3], "rev-vdW-DF2": [-25.3, -17.9, -13.6, -10.5], "optB88-vdW": [-22.8, -16.3, -12.3, -9.4], "spread": [7.5, 4.5, 3.3, 2.9]}}]}, "run_times": ["r²SCAN+rVV10 relaxation, with the learned potential PET-MAD choosing the steps, 6 runs (115 to 129 atoms): 187 to 1,104 s each on 16 vCPUs (AMD EPYC, Intel Xeon).", "r²SCAN+rVV10 single point, with a search for lower electronic states, 12 runs (115 to 129 atoms): 891 to 3,580 s each on 16 vCPUs (AMD EPYC, Intel Xeon).", "r²SCAN+rVV10 relaxation of a molecule in the DFT code, with the learned potential PET-MAD choosing the steps, 2 runs (2 to 14 atoms): 13 to 21 s each on 8 vCPUs (AMD EPYC).", "r²SCAN+rVV10 single point of a molecule in the DFT code, with a search for lower electronic states, 2 runs (2 to 14 atoms): 18 to 33 s each on 8 vCPUs (AMD EPYC).", "search for the step's paths with the learned potential PET-MAD and D3(BJ) (129 atoms): 3,649 s on 32 vCPUs (AMD EPYC).", "r²SCAN+rVV10 search for saddles and their ends in the DFT code, with the learned potential PET-MAD choosing the steps (129 atoms): 3,059 s on 16 vCPUs (AMD EPYC).", "r²SCAN+rVV10 search for saddles and their ends in the DFT code, with the learned potential PET-MAD choosing the steps, 2 runs (129 atoms): 165 to 367 s each on one H100.", "anneals by molecular dynamics, and relaxations with a learned potential, and not DFT (115 atoms): 26 s on one shared H100.", "rev-vdW-DF2 single point of a molecule in the DFT code, with a search for lower electronic states, 2 runs (2 to 14 atoms): 10 to 23 s each on 8 vCPUs (AMD EPYC).", "optB88-vdW single point of a molecule in the DFT code, with a search for lower electronic states, 2 runs (2 to 14 atoms): 10 to 24 s each on 8 vCPUs (AMD EPYC).", "RPBE single point of a molecule in the DFT code, with a search for lower electronic states, 2 runs (2 to 14 atoms): 6 to 14 s each on 8 vCPUs (AMD EPYC).", "rev-vdW-DF2 single point, with a search for lower electronic states, 2 runs (127 to 129 atoms): 702 to 1,565 s each on 16 vCPUs (Intel Xeon).", "optB88-vdW single point, with a search for lower electronic states, 2 runs (127 to 129 atoms): 441 to 466 s each on 16 vCPUs (AMD EPYC).", "RPBE single point, with a search for lower electronic states, 2 runs (127 to 129 atoms): 1,456 to 2,839 s each on 16 vCPUs (Intel Xeon).", "rev-vdW-DF2 single points on 6 structures in the DFT code, with a search for lower electronic states (129 atoms): 3,126 s on 16 vCPUs (AMD EPYC).", "optB88-vdW single points on 6 structures in the DFT code, with a search for lower electronic states (129 atoms): 3,528 s on 16 vCPUs (AMD EPYC).", "RPBE single points on 6 structures in the DFT code, with a search for lower electronic states (129 atoms): 5,183 s on 16 vCPUs (AMD EPYC).", "r²SCAN+rVV10 force constants by finite differences in the DFT code, 8 runs (115 to 129 atoms): 904 to 11,784 s each on 16 vCPUs (AMD EPYC, Intel Xeon).", "r²SCAN+rVV10 force constants by finite differences in the DFT code, 2 runs (2 to 14 atoms): 25 to 427 s each on 8 vCPUs (AMD EPYC)."]}